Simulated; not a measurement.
{"material": "amorphous Ta₆₇La₃₃ oxide", "family": "optical oxide films and glasses", "design": {"base": "Ta", "second": "La", "second_percent": 33, "third": null, "third_percent": 0, "fourth": null, "fourth_percent": 0}, "nominal_atomic_percent": {"La": 10.41, "O": 68.45, "Ta": 21.14}, "method": "The learned potential PET-MAD-S 1.6 cooled 6 melts of about 102 atoms (starting temperature 4300 to 4500 K) at 95 to 99 K/ps, with its pressure corrected to DFT's, to 45% of their starting temperature, and then to 300 K in a few ps. r²SCAN+rVV10 then relaxed each glass's atoms and volume at 0 K. Springs kept the hot anions from pairing. So fast a quench leaves more disorder than a real glass has, and the composition may really crystallise or unmix. VASP then calculated the cells in r²SCAN+rVV10 at one k-point, without spin. A cell counts as relaxed if no force is over 0.15 eV/Å. A learned potential proposes how the ions follow a strain or a field, and directions in which it slides are pinned. That can leave one cell's modulus a fifth too high. The moduli are Voigt's averages, an upper bound. Neighbours are counted within 1.32 times the cation's usual distance to its three nearest anions, and their means are over the cations. The mean bond length averages each kind of bond's median. The formation energy is from the elements' crystals and molecules, whose runs had their own cutoff and k-meshes, with no correction. The electrons' responses are plain r²SCAN's. The spectrum is of independent electrons on a finer mesh, with the empty bands raised by HSE06's shift. Tauc's line is fitted where α is 30,000 to 200,000 per cm, and no gap is given where it ends well below the cells' lowest transitions. The index is at 633 nm, from ε∞ in a finite field, with that spectrum's dispersion.", "check_against_measurements": {"summary": "Against measurements on dense films and bulk glasses of oxides and oxynitrides, this method's mean error, and its root-mean-square error in a change, were: density 1% low and 5% (45 cases); Young's modulus 18% low and 21% (29 cases); index 1% high and 3% (34 cases); dielectric constant κ 3% low and 37% (76 cases); Tauc gap 13% low and 23% (31 cases, and 1 with no value). Over amorphous materials of all sorts, they were 1% high and 2% for 50 bond lengths, and 1% high and 13% for 53 coordination numbers. No formation energy or thermal conductivity was compared.", "properties": {"density": {"bar": "met", "least_change_taken_as_resolved": "12%"}, "Young's modulus": {"bar": "missed, with an error in a change of 21% (23% among films), against a bar of 11% and 64% for predicting no change", "least_change_taken_as_resolved": "26%"}, "refractive index": {"bar": "missed, with an error in a change of 4.1% among films, against a bar of 3.5% and 19% for predicting no change", "least_change_taken_as_resolved": "7%"}, "dielectric constant κ": {"bar": "missed, with an error in a change of 37% (45% among films), against a bar of 15% and 90% for predicting no change", "least_change_taken_as_resolved": "57%"}, "Tauc gap": {"bar": "missed, with an error in a change of 23%, against a bar of 9% and 39% for predicting no change", "least_change_taken_as_resolved": "26%"}, "mean bond length": {"bar": "missed, with an error in a change of 2.7% among films, against a bar of 2% and 22% for predicting no change", "least_change_taken_as_resolved": "4%"}, "mean coordination number": {"bar": "missed, with an error in a change of 13% (15% among films), against a bar of 10% and 69% for predicting no change", "least_change_taken_as_resolved": "17%"}}}, "known_limit": "In the comparison with measurements, five of nine films with much La or Zr had a calculated κ of 1.6 to 1.8 times the measured one, though two of LaLuO₃ had a third too little. So a rise in κ that comes from adding either may not be real.", "density_g_per_cm3": {"mean": 7.243, "standard_error": 0.097, "cells": 6}, "youngs_modulus_gpa": {"mean": 79.861, "standard_error": 4.751, "cells": 6}, "refractive_index": {"mean": 2.043, "standard_error": 0.022, "cells": 4}, "static_dielectric_constant": {"mean": 17.777, "standard_error": 0.731, "cells": 4}, "tauc_gap_ev": {"mean": 4.916, "standard_error": 0.068, "cells": 4}, "mean_coordination": {"mean": 6.229, "standard_error": 0.058, "cells": 6}, "mean_bond_length_angstrom": {"mean": 2.178, "standard_error": 0.006, "cells": 6}, "formation_energy_ev_per_atom": {"mean": -3.295, "standard_error": 0.012, "cells": 6}, "reuss_lower_bound_on_youngs_modulus_gpa": 69.315, "neighbours": {"La": {"O": {"number": 7.476, "median_distance_angstrom": 2.506}}, "O": {"La": {"number": 1.129, "median_distance_angstrom": 2.506}, "Ta": {"number": 1.739, "median_distance_angstrom": 1.965}}, "Ta": {"O": {"number": 5.62, "median_distance_angstrom": 1.965}}}, "spectrum": {"note": "Near and below the gap it includes the defect states that so fast a quench leaves.", "photon_energy_ev": [3.9, 4.4, 4.9, 5.4, 5.9, 6.4, 6.9, 7.4, 7.9], "epsilon_2": [0.0, 0.0, 0.028, 0.44, 1.668, 3.599, 5.114, 5.317, 4.96]}, "notes_on_the_results": {"remarks": ["HSE06's highest filled and lowest empty levels at Γ, which may be a defect's, lie 4.71, 5.14, 4.87, 4.69 eV apart in the cells. It puts the six levels on each side of the gap 1.06 eV further apart, on average, than r²SCAN does.", "Tauc's line is fitted to the cells' mean r²SCAN spectrum of independent electrons, raised by that much, where α is 30,000 to 200,000 cm⁻¹. α first reaches 10,000 cm⁻¹ at 5.10 eV and 100,000 cm⁻¹ at 5.65 eV.", "The cells' own indices are 2.044, 1.982, 2.084, 2.060, and those cells' mean density is 7.195 g/cm³."]}, "run_times": ["melt and quench on the learned potential PET-MAD-S 1.6 (with VASP's single points, to correct its pressure), 6 runs (101 to 102 atoms): 5,634 to 8,722 s each on 4 vCPUs (AMD EPYC, Intel Xeon).", "r²SCAN+rVV10 relaxation in VASP, 6 runs (101 to 102 atoms): 868 to 3,429 s each on 16 vCPUs (AMD EPYC, Intel Xeon).", "r²SCAN response to a field in VASP, 4 runs (101 to 102 atoms): 1,602 to 4,340 s each on 16 vCPUs (AMD EPYC, Intel Xeon).", "r²SCAN+rVV10 force constants in VASP, 4 runs (101 to 102 atoms): 733 to 1,393 s each on 16 vCPUs (AMD EPYC, Intel Xeon).", "r²SCAN+rVV10 elastic constants in VASP, 6 runs (101 to 102 atoms): 1,187 to 3,000 s each on 16 vCPUs (AMD EPYC, Intel Xeon).", "HSE06 levels in VASP, 4 runs (101 to 102 atoms): 436 to 730 s each on 16 vCPUs (AMD EPYC).", "r²SCAN optical spectrum in VASP, 4 runs (101 to 102 atoms): 725 to 1,648 s each on 16 vCPUs (AMD EPYC)."]}